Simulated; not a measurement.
{"formula": "SrCaPb2Cl8", "space_group": "P2/m", "property": "refractive index and optical absorption", "method": {"name": "r²SCAN+rVV10 by independent particles, moved to HSE06's gap, without excitons, local fields, phonons or spin–orbit coupling", "program": "dft", "known_error": "In our tests on 54 crystals with direct gaps over 1.2 eV, it missed the refractive index measured below the gap by 3% on average, while Abbe numbers were about a quarter too high, and absorption near the edge was often only half the measured."}, "notes": ["If p, d or f levels of Pb form a band edge, spin–orbit coupling mixes them, which can brighten a weak or forbidden transition, though not one that parity forbids, and can shrink the spread between polarisations.", "The onsets share the error of HSE06's gap. In our tests on ten halides of Tl or Pb, HSE06 without spin–orbit coupling missed the measured gap by 0.3 eV on average, either way.", "In our tests on five halides of Tl or Pb, HSE06's gap with the coupling was 0.4 to 1.0 eV narrower than the measured one.", "Coordinates of k are in the reciprocal axes of the conventional cell.", "The remaining notes are on the crystal's structure and ground state.", "Without spin–orbit coupling, the gap in r²SCAN+rVV10 of a halide of Tl or Pb is typically about 10% too narrow.", "With spin–orbit coupling a gap in r²SCAN+rVV10 is usually too narrow, so it needn't be nearer the real one than the gap without."], "caution": "Some of these results are doubtful; see the notes after them.", "structure": {"cell": {"a": 6.468, "b": 8.672, "c": 6.531, "beta": 90.12}, "sites": [["Sr", "1a", 0, 0, 0], ["Ca", "1b", 0, 0.5, 0], ["Pb", "2l", 0.5, 0.2557, 0.5], ["Cl", "2m", 0.2512, 0, 0.6387], ["Cl", "2n", 0.2408, 0.5, 0.6553], ["Cl", "4o", 0.2404, 0.2616, 0.1402]], "relaxed_in": "r²SCAN+rVV10", "starting_structure": "a calculated one from the Alexandria database"}, "values": {"refractive_index_at_long_wavelengths": 1.84, "electronic_permittivity": 3.38, "refractive_index_at_589_nm": 1.88, "refractive_index_at_589_nm_by_polarisation": {"at 29° from c": 1.85, "at 29° from a": 1.88, "along b": 1.91}, "birefringence_at_long_wavelengths": 0.052, "birefringence_at_589_nm": 0.057, "abbe_number": 27, "onset_of_direct_absorption_at_1_per_μm_eV": 5.0, "onset_above_band_gap_eV": 0.5, "onset_of_direct_absorption_at_10_per_μm_eV": 5.46, "direct_absorption_at_589_nm_per_μm": 0, "efficiency_of_an_ideal_solar_cell_0.5_μm_thick_by_direct_absorption_percent": 0.0}, "ground_state": {"method": "r²SCAN+rVV10", "program": "dft", "energy_above_hull_meV_per_atom": 64, "magnetic_order": "none"}, "notes_on_the_results": {"notes": ["Every transition is moved up by 0.60 eV, which makes the least direct gap 4.50 eV, as in HSE06. That is also its band gap.", "The transition across r²SCAN+rVV10's least direct gap, at the zone-boundary point k = (0.5, 0, 0), is forbidden or nearly so: its Kane energy 2|p|²/m is under 0.01 eV. The first transition at that point whose mean Kane energy is 1 eV or more lies 1.14 eV higher.", "Direct absorption that is under 1 per μm, but can still matter in a thick piece, begins at the least direct gap of 4.50 eV.", "Some polarisation reaches 1 per μm at 4.97 eV, and at 5.49 eV all of them do, a spread of 0.52 eV. The first polarisation lies at 26° from a and the last along b, 90° apart.", "Up to 12 eV, the mean ε₂, smoothed by 0.1 eV, has peaks of 5.4 at 6.5 eV and 3.2 at 11.4 eV.", "Spin–orbit coupling, which is left out, narrows the least direct gap by 0.60 eV, and may move the onsets by as much."]}, "run_times": {"this_property": ["HSE06 single point with band energies (12 atoms, 16 k-points, bands at 4 k-points): 17 s on 16 vCPUs (Intel Xeon).", "r²SCAN+rVV10 single point with independent-particle optics (12 atoms, 54 k-points, 127 bands, k·p interpolation between the k-points): 3.2 min on 4 vCPUs (Intel Xeon).", "r²SCAN+rVV10 single point with independent-particle optics (12 atoms, 54 k-points, 1 k-point for the optics, 41 empty bands): 65 s on 4 vCPUs (Intel Xeon).", "Together these used 22 vCPU-minutes."]}}